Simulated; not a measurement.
{"formula": "Y3Pd3Al2", "space_group": "P6_3/mcm", "property": "orbital make-up of the electronic states", "method": {"name": "r²SCAN, with Löwdin's projections of the states", "program": "our DFT code", "known_error": "In our tests on 61 crystals, our DFT code and VASP agreed within 0.05 eV on a centre and 1 point on a share nine times in ten, but another choice of orbitals often changes a share by 10 to 60% of itself, and typically moves a centre by 0.1 eV, or by 0.3 for an early metal's d and 0.7 for a metal's p."}, "notes": ["Our DFT code projects the states on free atoms' orbitals, made orthogonal by Löwdin's method, and our own script averages over energy, so counts and shares are approximate.", "A shell's centre is the mean energy of the middle 80% of its filled states, over all its element's atoms, and its marks are the means around their 10% and 90% points. Its count includes its share of the bonds, so a formally empty shell has one too.", "Energies are from the Fermi level, and states are counted down to −12 eV, or −17 for Y 4d and Al 3p. A shell may have gaps between its marks, so its centre is a mean and needn't be a level. Weight in a distant band can pull a mark far out, and the centre too.", "Densities of states are of both spins, and are converged to about 5%, except beside narrow peaks and in dips. Those at the Fermi level are averaged over about 0.1 eV, so beside a steep edge they take in its tail.", "The rest of the states lies in shells that aren't named, such as most elements' outer s, or in no orbital, as between the atoms. Most metals' empty p shells aren't projected on, so their neighbours' counts and shares take in part of that weight.", "The d shell of Y is wide enough to take in part of the neighbours' states, so its weight in the filled states and at the Fermi level can be too high."], "structure": {"cell": {"a": 8.18, "c": 5.604}, "sites": [["Y", "6g", 0.2671, 0, 0.25], ["Pd", "6g", 0.5971, 0, 0.25], ["Al", "4d", "1/3", "2/3", 0]], "relaxed_in": "r²SCAN", "starting_structure": "a calculated one from the Alexandria database"}, "values": {"filled_shells": {"Y 4d": {"electrons_per_atom": 2.0, "centre_eV": -2.18, "lower_mark_eV": -4.8, "upper_mark_eV": -0.3}, "Pd 4d": {"electrons_per_atom": 9.3, "centre_eV": -3.69, "lower_mark_eV": -4.5, "upper_mark_eV": -2.6}, "Al 3p": {"electrons_per_atom": 2.3, "centre_eV": -3.02, "lower_mark_eV": -5.9, "upper_mark_eV": -0.5}}, "states_at_the_fermi_level_per_eV_per_atom": 0.58, "mean_states_per_eV_per_atom_in_ranges_from_the_fermi_level": {"−1.5 to 0 eV": 0.51, "−0.3 to 0 eV": 0.49, "0 to 0.3 eV": 0.61, "0 to 1.5 eV": 0.56}, "shares_at_the_fermi_level_percent": {"Y 4d": 57, "Al 3p": 18, "Pd 4d": 9, "the rest": 16}, "states_at_the_fermi_level_per_eV_per_atom_of_its_element": {"Y 4d": 0.88, "Pd 4d": 0.14, "Al 3p": 0.41}}, "ground_state": {"method": "r²SCAN", "program": "our DFT code", "energy_above_hull_meV_per_atom": 92, "magnetic_order": "none"}, "notes_on_the_results": {"notes": ["Within 1.5 eV of the Fermi level the density of states, per eV and atom and averaged over about 0.1 eV, is highest (1.03) at +1.40 eV. Within 1.5 eV of the Fermi level it is lowest (0.25) at +1.10 eV."]}, "run_times": {"this_property": ["Our DFT code, r²SCAN single point with density of states (16 atoms, 175 k-points, 1,200-point k-mesh for the density of states): 26 s on 16 vCPUs (Intel Xeon)."]}}